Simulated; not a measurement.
{"formula": "Ni2RhCu5", "space_group": "C2/m", "property": "magnetic ground state among collinear orders", "method": {"name": "r²SCAN", "program": "dft", "known_error": "On metals of V to Ni other than oxides and halides in our tests, it told rightly whether a magnet has a net moment or is an antiferromagnet in 82 of 96, made strong magnets' net moments 14% too large on average, and gave moments to 13 of 22 that have no magnetic order. Its competing phases and elements may have used any of our builds. Put on one zero, their energies agreed within 0.13 meV per atom in nine of ten, but about one magnetic run in fifty ended in another state."}, "notes": ["The moments are spins alone, and a site's is that within a sphere whose radius is about 0.4 of its atom's shortest bond.", "A label such as Cu2 counts that element's sites, in the structure's order.", "Plain r²SCAN's moments in the antiferromagnetic metals that we tested were about right where the measured ones are large, but 1 to 2 μB too high where those are about 2 μB or less. Plain r²SCAN also gives moments, small or large, to many metals that have no magnetic order."], "caution": "Some of these results are doubtful; see the notes after them.", "values": {"magnetic_order": "antiferromagnetic", "kind_of_order_is_decided_in_this_method": false, "net_moment_μB_per_formula_unit": 0.0, "site_moments_μB": {"Ni": [0.46, -0.46], "Rh": [0.5, -0.5], "Cu2": [0.05, -0.05]}, "list_of_orders": [{"order": "the ground state's order (spins opposed in all of the Ni–Ni pairs at 3.55 Å, none of the Ni–Rh pairs at 3.59 Å and none of the Ni–Ni pairs at 3.60 Å)", "energy_meV_per_magnetic_atom": -0.9}, {"order": "parallel spins", "energy_meV_per_magnetic_atom": 0}, {"order": "no moments", "energy_meV_per_magnetic_atom": 2.9}]}, "structure": {"cell": {"a": 8.062, "b": 3.579, "c": 7.137, "beta": 116.27}, "sites": [["Ni", "4i", 0.4998, 0, 0.7485], ["Rh", "2a", 0, 0, 0], ["Cu", "2c", 0, 0, 0.5], ["Cu", "4i", 0.2462, 0, 0.8686], ["Cu", "4i", 0.2539, 0, 0.3806]], "relaxed_in": "r²SCAN", "starting_structure": "a calculated one from the Alexandria database"}, "ground_state": {"method": "r²SCAN", "program": "dft", "energy_above_hull_meV_per_atom": 66}, "notes_on_the_results": {"notes": ["By their coarse meshes of k-points, the list's energies can be several meV off.", "The magnetic order is undecided, since the lowest states are too close to rank with confidence. One of them has a net moment of 1.4 μB per formula unit, and the values are for another. Spins are parallel out to 2.53 Å, and opposed in all of the Ni–Ni pairs at 3.55 Å and in none of the Rh–Rh pairs at 3.58 Å. The spins form (001) layers 1.6 to 3.2 Å apart, three up and three down. DFT often gives a metal weak moments that the real one lacks, so this one's may not be real.", "This is the lowest state found from 14 collinear starts. The list's distances and energies, per Ni or Rh atom, are from rougher runs with fewer k-points, on the structure relaxed from parallel spins. With the two compared states relaxed and with the full k-points, this state lies 1.0 meV per Ni or Rh atom below parallel spins. The list leaves out further states, from +4.3 up.", "The ground state leaves out spin–orbit coupling, which is strong on Rh, and can change or remove the moments, and with them the order and any gap."]}}